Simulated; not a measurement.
{"formula": "Ca8AsP3I4", "space_group": "R-3m", "property": "point defect", "of": {"defect": "P on As's site"}, "method": {"name": "HSE06 supercell at one k-point, with the atoms held where r²SCAN+rVV10 left them after a search in PBEsol, and corrected for its size", "program": "VASP 6.6.1, with our DFT code for the band gap and the permittivities, and pydefect 0.10.1 for the correction"}, "notes": ["Charges from +2 to −2 were calculated, in a supercell of 64 atoms whose images lie 12.4 Å apart. There, at one mean-value k-point, away from Γ, VASP relaxed 14 defect structures with PBEsol, and then, with r²SCAN+rVV10, the best at each charge that the defect held. A relaxation stops, often at its first step in the second functional, once it is predicted to gain under 4 meV more in the first or 8 meV in the second, and that gain is counted. One that runs out of steps may have up to 50 meV left. The size correction (after Kumagai and Oba) uses a static permittivity of 9.9 to 11.7 by axis.", "An electron that might trap itself beside it wasn't sought. Only the nearest neighbours are listed, so longer bonds may be left out.", "The remaining notes are on the crystal's structure and ground state.", "The gap in r²SCAN+rVV10 is typically 20 to 30% too narrow, by our tests."], "values": {"host_band_gap_eV": 2.27, "stable_charges": [0], "transition_levels": []}, "structure": {"cell": {"a": 8.6, "c": 22.118}, "sites": [["Ca", "6c", 0, 0, 0.2697], ["Ca", "18h", 0.1648, 0.8352, 0.6026], ["As", "3a", 0, 0, 0], ["P", "9e", 0.5, 0, 0], ["I", "3b", 0, 0, 0.5], ["I", "9d", 0.5, 0, 0.5]], "relaxed_in": "r²SCAN+rVV10", "starting_structure": "a calculated one from the Alexandria database"}, "ground_state": {"method": "r²SCAN+rVV10", "program": "our DFT code", "energy_above_hull_meV_per_atom": 1, "magnetic_order": "none"}, "notes_on_the_results": {"notes": ["VASP then ran HSE06 on one of the defect's structures and on the perfect cell, with the atoms held. Those are the states that were stable in r²SCAN or might become so, and the hybrid hasn't tested any other charge. The valence-band top is the perfect cell's highest level, moved by r²SCAN's step from its k-point to the true top, and the gap of 2.3 eV is HSE06's by our DFT code. These values leave out spin–orbit coupling, which narrows the ground state's gap by 0.06 eV.", "The defect is neutral at every Fermi level, with no level found in the gap. No positive state was found to be stable in the gap. No negative state was found to be stable in the gap.", "Counting from the valence-band top, the study from r²SCAN+rVV10's energies, in the same gap, has no level in the gap.", "At a charge of 0, it has 6 Ca at 2.84 Å, where As had 6 Ca at 2.88 Å."], "on_the_method": {"known_error": "This sort of defect wasn't checked systematically, but donors' levels deeper than 0.1 eV were 0.3 eV from measured ones on average, and anion vacancies' 0.5 eV."}}, "run_times": {"this_property": ["Our DFT code, r²SCAN single point, 2 runs (16 atoms): 11 s (25 k-points) and 24 s (108 k-points) on 4 vCPUs (Intel Xeon).", "Our DFT code, r²SCAN single point with band energies (16 atoms, 25 k-points, bands at 35 k-points): 10 s on 16 vCPUs (Intel Xeon).", "Our DFT code, r²SCAN single point with band energies, 2 runs (16 atoms): 10 s (25 k-points, bands at 3 k-points) and 22 s (50 k-points, bands at 4 k-points) on 4 vCPUs (Intel Xeon).", "Our DFT code, HSE06 single point (16 atoms, 25 k-points): 54 s on 16 vCPUs (Intel Xeon).", "Our DFT code, r²SCAN DFPT Γ-point phonons, permittivity and Born charges with their ground state (16 atoms, 50 k-points, further k-points of its own for the field's response): 1.8 min on 16 vCPUs (Intel Xeon).", "pydefect, finite-size charge corrections, 12 runs: 2 to 3 s each on 4 vCPUs (AMD EPYC), summing to 25 s.", "Its runs, timed or not, include those on the perfect crystal, and the semilocal search for the defect's structures."]}}